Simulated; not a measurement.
{"formula": "Mn2Au5", "space_group": "C2/m", "property": "surface energy and work function", "of": {"face": "(1 1 2)", "termination": "Mn2Au5, with Mn2Au5 at 2.35 Å beneath it as cut"}, "method": {"name": "r²SCAN on a slab", "program": "dft", "known_error": "In our r²SCAN tests on four faces of Fe and Ni, work functions were 0.25 to 1.0 eV too low, and Fe's mean surface energy matched measurement; other magnets' are untested."}, "notes": ["The slab was started in the crystal's magnetic order, and no other was tried at the face.", "The surface stress is rough: in our test on one face of a metal, it went from 0.8 to 1.9 N/m with the mesh and the thickness.", "The moments are sizes, for each element's outermost atoms, however deep those lie. Each is within a sphere whose radius is about 0.4 of its atom's shortest bond, so a change in that bond at the face changes the value by that alone.", "The cut breaks 19.9 Au–Au (2.86 to 2.94 Å), 19.9 Mn–Au (2.82 to 2.93 Å) and 2.0 Mn–Mn (2.98 Å) bonds per nm², for the two new faces together.", "The slab is bare and stoichiometric. A learned potential (PET-OMat) chose its cut and starting positions, from which r²SCAN relaxed it. A reconstruction may have been missed, and no other thickness was tried.", "The values leave out spin–orbit coupling.", "The remaining notes are on the crystal's structure and ground state.", "r²SCAN can give a metal moments that are too large, or that the real one lacks, and can choose the wrong order."], "structure": {"cell": {"a": 9.296, "b": 3.918, "c": 6.54, "beta": 97.92}, "sites": [["Mn", "4i", 0.4246, 0, 0.2836], ["Au", "2a", 0, 0, 0], ["Au", "4i", 0.1359, 0, 0.429], ["Au", "4i", 0.2842, 0, 0.8541]], "relaxed_in": "r²SCAN", "starting_structure": "a measured one from the Crystallography Open Database", "slab": {"atoms": 35, "thickness_A": 11.7, "surface_cell": {"a": 5.04, "b": 10.21, "gamma": 77.5}}}, "values": {"surface_energy_J_per_m2": 1.07, "work_function_eV": 4.77, "tensile_surface_stress_averaged_over_directions_N_per_m": 2.6, "outer_atoms_move_out_from_slab_middle_A": {"Mn": -0.01, "Au": {"least": -0.02, "greatest": 0.13}}, "moment_within_spheres_of_topmost_atoms_μB": {"Mn": 4.41}, "their_moment_within_spheres_in_the_crystal_μB": {"Mn": 4.28}}, "ground_state": {"method": "r²SCAN", "program": "dft", "energy_above_hull_meV_per_atom": 7, "magnetic_order": "antiferromagnetic"}, "run_times": {"this_property": ["The learned potential PET-OMat, first guess at the structure, which DFT may not use (7 atoms): 9 s on 4 vCPUs (Intel Xeon).", "The learned potential PET-OMat, screening and relaxations of candidate slabs, 3 runs (at most 96 atoms): from 34 s (1 face) to 1.7 min (17 faces) on 16 vCPUs, summing to 2.9 min.", "r²SCAN relaxation in a fixed cell, 4 runs (spin-polarised, cell with vacuum, 4 steps): from 40 s (14 atoms, 100 k-points) to 2.2 min (21 atoms, 60 k-points) on 16 vCPUs, summing to 7.0 min.", "r²SCAN single point, 8 runs (spin-polarised): from 38 s (14 atoms, 196 k-points, cell with vacuum) to 3.6 min (28 atoms, 88 k-points, cell with vacuum) on 16 vCPUs, summing to 15 min.", "Together these used 6.6 vCPU-hours.", "These runs were for 4 cuts of its faces together."]}}